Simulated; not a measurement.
{"series": "A molecule parts over two of the surface's atoms (the etchant: HX; the proton's relay: none; the surface: bare AlN(10-10); the earlier steps: 1 × HX on one N; the atoms to which its halves are drawn: Al and NH)", "what_changes": "the halogen X", "about": "These values are gathered from the members' own records, and the series may have further members that aren't given here. A pair of members is compared in the methods that have both. The methods disagree on it if two put it in opposite orders, each by more than any stated margin, and it's otherwise too close to tell if one is within that margin. Signs are counted likewise. A percentage is null where the mean size is within the margin. Agreement between methods doesn't show that they're right.", "quantities": [{"quantity": "the barrier from the lowest earlier minimum on the surface to the saddle, in eV", "methods_and_checks": ["Plane-wave PAW DFT on slabs in VASP 6.6.1, with no zero-point terms. A learned potential proposed the structures, r²SCAN+rVV10 converged them, and any other method is a single point on those. This sort of step hasn't been checked against measurements. Where 17 saddles from the same search were set against experiments, mostly for small molecules on silicon and metals, r²SCAN+rVV10's energy from the gas was off by 0.38 eV on average (70% of their mean size), and too low in 16. These checks, and any counts of repeated searches, are from calculations in our DFT code, another code. The quickest 26 of 28 steps that were searched afresh in both codes had the same sort of outcome, though in one a search found only a part of the path. Their r²SCAN+rVV10 barriers and other energies differed by a mean 0.018 eV (under 2%), and by at most 0.05 eV but for two reaction energies (0.13 and 0.28 eV), whose searches probably found different products. The other 2 weren't compared. RPBE has no dispersion term, so can put a state that dispersion binds, as it does a large adsorbed molecule, far too high. The methods' agreement is therefore also counted without it."], "members": [{"member": "Cl", "note": "It counts from an adsorbed form off the path, and 0.35 eV of it in r²SCAN+rVV10 is only the rise from there to the path's start.", "r²SCAN+rVV10": 0.58, "HSE06-D3(BJ)": 0.57, "rev-vdW-DF2": 0.58, "RPBE": 0.58}, {"member": "Br", "r²SCAN+rVV10": 0.59, "HSE06-D3(BJ)": 0.58, "rev-vdW-DF2": 0.59, "RPBE": 0.61}], "agreement": {"margin": 0.03, "all methods but RPBE": {"on_each_member's_sign": {"agree": 2, "disagree": 0}, "on_each_pair's_order": {"agree": 0, "disagree": 0, "too_close_to_tell": 1}}, "all methods": {"on_each_member's_sign": {"agree": 2, "disagree": 0}, "on_each_pair's_order": {"agree": 0, "disagree": 0, "too_close_to_tell": 1}}, "HSE06-D3(BJ) against r²SCAN+rVV10": {"on_each_member's_sign": {"agree": 2, "disagree": 0}, "on_each_pair's_order": {"agree": 0, "disagree": 0, "too_close_to_tell": 1}, "mean_difference": -0.01, "mean_absolute_difference_as_percent_of_the_mean_size": 1.7, "mean_absolute_difference_in_changes_between_members_as_percent_of_their_mean_size": null}, "rev-vdW-DF2 against r²SCAN+rVV10": {"on_each_member's_sign": {"agree": 2, "disagree": 0}, "on_each_pair's_order": {"agree": 0, "disagree": 0, "too_close_to_tell": 1}, "mean_difference": 0.0, "mean_absolute_difference_as_percent_of_the_mean_size": 0.0, "mean_absolute_difference_in_changes_between_members_as_percent_of_their_mean_size": null}, "RPBE against r²SCAN+rVV10": {"on_each_member's_sign": {"agree": 2, "disagree": 0}, "on_each_pair's_order": {"agree": 0, "disagree": 0, "too_close_to_tell": 1}, "mean_difference": 0.01, "mean_absolute_difference_as_percent_of_the_mean_size": 1.7, "mean_absolute_difference_in_changes_between_members_as_percent_of_their_mean_size": null}}}, {"quantity": "the largest rise on the whole way from the reactants to the products, any desorption included, in eV", "methods_and_checks": ["Plane-wave PAW DFT on slabs in VASP 6.6.1, with no zero-point terms. A learned potential proposed the structures, r²SCAN+rVV10 converged them, and any other method is a single point on those. This sort of step hasn't been checked against measurements. Where 17 saddles from the same search were set against experiments, mostly for small molecules on silicon and metals, r²SCAN+rVV10's energy from the gas was off by 0.38 eV on average (70% of their mean size), and too low in 16. These checks, and any counts of repeated searches, are from calculations in our DFT code, another code. The quickest 26 of 28 steps that were searched afresh in both codes had the same sort of outcome, though in one a search found only a part of the path. Their r²SCAN+rVV10 barriers and other energies differed by a mean 0.018 eV (under 2%), and by at most 0.05 eV but for two reaction energies (0.13 and 0.28 eV), whose searches probably found different products. The other 2 weren't compared. RPBE has no dispersion term, so can put a state that dispersion binds, as it does a large adsorbed molecule, far too high. The methods' agreement is therefore also counted without it."], "members": [{"member": "Cl", "note": "It counts from an adsorbed form off the path, and 0.35 eV of it in r²SCAN+rVV10 is only the rise from there to the path's start.", "r²SCAN+rVV10": 0.58, "HSE06-D3(BJ)": 0.57, "rev-vdW-DF2": 0.58, "RPBE": 0.58}, {"member": "Br", "r²SCAN+rVV10": 0.59, "HSE06-D3(BJ)": 0.58, "rev-vdW-DF2": 0.59, "RPBE": 0.61}], "agreement": {"margin": 0.03, "all methods but RPBE": {"on_each_member's_sign": {"agree": 2, "disagree": 0}, "on_each_pair's_order": {"agree": 0, "disagree": 0, "too_close_to_tell": 1}}, "all methods": {"on_each_member's_sign": {"agree": 2, "disagree": 0}, "on_each_pair's_order": {"agree": 0, "disagree": 0, "too_close_to_tell": 1}}, "HSE06-D3(BJ) against r²SCAN+rVV10": {"on_each_member's_sign": {"agree": 2, "disagree": 0}, "on_each_pair's_order": {"agree": 0, "disagree": 0, "too_close_to_tell": 1}, "mean_difference": -0.01, "mean_absolute_difference_as_percent_of_the_mean_size": 1.7, "mean_absolute_difference_in_changes_between_members_as_percent_of_their_mean_size": null}, "rev-vdW-DF2 against r²SCAN+rVV10": {"on_each_member's_sign": {"agree": 2, "disagree": 0}, "on_each_pair's_order": {"agree": 0, "disagree": 0, "too_close_to_tell": 1}, "mean_difference": 0.0, "mean_absolute_difference_as_percent_of_the_mean_size": 0.0, "mean_absolute_difference_in_changes_between_members_as_percent_of_their_mean_size": null}, "RPBE against r²SCAN+rVV10": {"on_each_member's_sign": {"agree": 2, "disagree": 0}, "on_each_pair's_order": {"agree": 0, "disagree": 0, "too_close_to_tell": 1}, "mean_difference": 0.01, "mean_absolute_difference_as_percent_of_the_mean_size": 1.7, "mean_absolute_difference_in_changes_between_members_as_percent_of_their_mean_size": null}}}, {"quantity": "the saddle's energy from the gas, in eV", "methods_and_checks": ["Plane-wave PAW DFT on slabs in VASP 6.6.1, with no zero-point terms. A learned potential proposed the structures, r²SCAN+rVV10 converged them, and any other method is a single point on those. This sort of step hasn't been checked against measurements. Where 17 saddles from the same search were set against experiments, mostly for small molecules on silicon and metals, r²SCAN+rVV10's energy from the gas was off by 0.38 eV on average (70% of their mean size), and too low in 16. These checks, and any counts of repeated searches, are from calculations in our DFT code, another code. The quickest 26 of 28 steps that were searched afresh in both codes had the same sort of outcome, though in one a search found only a part of the path. Their r²SCAN+rVV10 barriers and other energies differed by a mean 0.018 eV (under 2%), and by at most 0.05 eV but for two reaction energies (0.13 and 0.28 eV), whose searches probably found different products. The other 2 weren't compared. RPBE has no dispersion term, so can put a state that dispersion binds, as it does a large adsorbed molecule, far too high. The methods' agreement is therefore also counted without it."], "members": [{"member": "Cl", "r²SCAN+rVV10": -0.38, "HSE06-D3(BJ)": -0.38, "rev-vdW-DF2": -0.3, "RPBE": 0.19}, {"member": "Br", "r²SCAN+rVV10": -0.34, "HSE06-D3(BJ)": -0.41, "rev-vdW-DF2": -0.29, "RPBE": 0.25}], "agreement": {"margin": 0.03, "all methods but RPBE": {"on_each_member's_sign": {"agree": 2, "disagree": 0}, "on_each_pair's_order": {"agree": 0, "disagree": 0, "too_close_to_tell": 1}}, "all methods": {"on_each_member's_sign": {"agree": 0, "disagree": 2}, "on_each_pair's_order": {"agree": 0, "disagree": 0, "too_close_to_tell": 1}}, "HSE06-D3(BJ) against r²SCAN+rVV10": {"on_each_member's_sign": {"agree": 2, "disagree": 0}, "on_each_pair's_order": {"agree": 0, "disagree": 0, "too_close_to_tell": 1}, "mean_difference": -0.035, "mean_absolute_difference_as_percent_of_the_mean_size": 9.7, "mean_absolute_difference_in_changes_between_members_as_percent_of_their_mean_size": 175.0}, "rev-vdW-DF2 against r²SCAN+rVV10": {"on_each_member's_sign": {"agree": 2, "disagree": 0}, "on_each_pair's_order": {"agree": 0, "disagree": 0, "too_close_to_tell": 1}, "mean_difference": 0.065, "mean_absolute_difference_as_percent_of_the_mean_size": 18.1, "mean_absolute_difference_in_changes_between_members_as_percent_of_their_mean_size": 75.0}, "RPBE against r²SCAN+rVV10": {"on_each_member's_sign": {"agree": 0, "disagree": 2}, "on_each_pair's_order": {"agree": 1, "disagree": 0}, "mean_difference": 0.58, "mean_absolute_difference_as_percent_of_the_mean_size": 161.1, "mean_absolute_difference_in_changes_between_members_as_percent_of_their_mean_size": 50.0}}}, {"quantity": "the adsorption energy, in eV", "methods_and_checks": ["Plane-wave PAW DFT on slabs in VASP 6.6.1, with no zero-point terms. A learned potential proposed the structures, r²SCAN+rVV10 converged them, and any other method is a single point on those. This sort of step hasn't been checked against measurements. Where 17 saddles from the same search were set against experiments, mostly for small molecules on silicon and metals, r²SCAN+rVV10's energy from the gas was off by 0.38 eV on average (70% of their mean size), and too low in 16. These checks, and any counts of repeated searches, are from calculations in our DFT code, another code. The quickest 26 of 28 steps that were searched afresh in both codes had the same sort of outcome, though in one a search found only a part of the path. Their r²SCAN+rVV10 barriers and other energies differed by a mean 0.018 eV (under 2%), and by at most 0.05 eV but for two reaction energies (0.13 and 0.28 eV), whose searches probably found different products. The other 2 weren't compared. RPBE has no dispersion term, so can put a state that dispersion binds, as it does a large adsorbed molecule, far too high. The methods' agreement is therefore also counted without it."], "members": [{"member": "Cl", "r²SCAN+rVV10": -0.96, "HSE06-D3(BJ)": -0.96, "rev-vdW-DF2": -0.88, "RPBE": -0.39}, {"member": "Br", "r²SCAN+rVV10": -0.93, "HSE06-D3(BJ)": -0.99, "rev-vdW-DF2": -0.88, "RPBE": -0.36}], "agreement": {"margin": 0.03, "all methods but RPBE": {"on_each_member's_sign": {"agree": 2, "disagree": 0}, "on_each_pair's_order": {"agree": 0, "disagree": 0, "too_close_to_tell": 1}}, "all methods": {"on_each_member's_sign": {"agree": 2, "disagree": 0}, "on_each_pair's_order": {"agree": 0, "disagree": 0, "too_close_to_tell": 1}}, "HSE06-D3(BJ) against r²SCAN+rVV10": {"on_each_member's_sign": {"agree": 2, "disagree": 0}, "on_each_pair's_order": {"agree": 0, "disagree": 0, "too_close_to_tell": 1}, "mean_difference": -0.03, "mean_absolute_difference_as_percent_of_the_mean_size": 3.2, "mean_absolute_difference_in_changes_between_members_as_percent_of_their_mean_size": null}, "rev-vdW-DF2 against r²SCAN+rVV10": {"on_each_member's_sign": {"agree": 2, "disagree": 0}, "on_each_pair's_order": {"agree": 0, "disagree": 0, "too_close_to_tell": 1}, "mean_difference": 0.065, "mean_absolute_difference_as_percent_of_the_mean_size": 6.9, "mean_absolute_difference_in_changes_between_members_as_percent_of_their_mean_size": null}, "RPBE against r²SCAN+rVV10": {"on_each_member's_sign": {"agree": 2, "disagree": 0}, "on_each_pair's_order": {"agree": 0, "disagree": 0, "too_close_to_tell": 1}, "mean_difference": 0.57, "mean_absolute_difference_as_percent_of_the_mean_size": 60.3, "mean_absolute_difference_in_changes_between_members_as_percent_of_their_mean_size": null}}}, {"quantity": "the reaction energy, in eV", "methods_and_checks": ["Plane-wave PAW DFT on slabs in VASP 6.6.1, with no zero-point terms. A learned potential proposed the structures, r²SCAN+rVV10 converged them, and any other method is a single point on those. This sort of step hasn't been checked against measurements. Where 17 saddles from the same search were set against experiments, mostly for small molecules on silicon and metals, r²SCAN+rVV10's energy from the gas was off by 0.38 eV on average (70% of their mean size), and too low in 16. These checks, and any counts of repeated searches, are from calculations in our DFT code, another code. The quickest 26 of 28 steps that were searched afresh in both codes had the same sort of outcome, though in one a search found only a part of the path. Their r²SCAN+rVV10 barriers and other energies differed by a mean 0.018 eV (under 2%), and by at most 0.05 eV but for two reaction energies (0.13 and 0.28 eV), whose searches probably found different products. The other 2 weren't compared. RPBE has no dispersion term, so can put a state that dispersion binds, as it does a large adsorbed molecule, far too high. The methods' agreement is therefore also counted without it."], "members": [{"member": "Cl", "note": "Its path ends as Cl (on 1 Al) + *NH–H.", "r²SCAN+rVV10": -2.32, "HSE06-D3(BJ)": -2.37, "rev-vdW-DF2": -2.11, "RPBE": -1.71}, {"member": "Br", "note": "Its path ends as Br (on 1 Al) + *NH–H.", "r²SCAN+rVV10": -2.31, "HSE06-D3(BJ)": -2.44, "rev-vdW-DF2": -2.11, "RPBE": -1.68}], "agreement": {"margin": 0.03, "all methods but RPBE": {"on_each_member's_sign": {"agree": 2, "disagree": 0}, "on_each_pair's_order": {"agree": 0, "disagree": 0, "too_close_to_tell": 1}}, "all methods": {"on_each_member's_sign": {"agree": 2, "disagree": 0}, "on_each_pair's_order": {"agree": 0, "disagree": 0, "too_close_to_tell": 1}}, "HSE06-D3(BJ) against r²SCAN+rVV10": {"on_each_member's_sign": {"agree": 2, "disagree": 0}, "on_each_pair's_order": {"agree": 0, "disagree": 0, "too_close_to_tell": 1}, "mean_difference": -0.09, "mean_absolute_difference_as_percent_of_the_mean_size": 3.9, "mean_absolute_difference_in_changes_between_members_as_percent_of_their_mean_size": null}, "rev-vdW-DF2 against r²SCAN+rVV10": {"on_each_member's_sign": {"agree": 2, "disagree": 0}, "on_each_pair's_order": {"agree": 0, "disagree": 0, "too_close_to_tell": 1}, "mean_difference": 0.205, "mean_absolute_difference_as_percent_of_the_mean_size": 8.9, "mean_absolute_difference_in_changes_between_members_as_percent_of_their_mean_size": null}, "RPBE against r²SCAN+rVV10": {"on_each_member's_sign": {"agree": 2, "disagree": 0}, "on_each_pair's_order": {"agree": 0, "disagree": 0, "too_close_to_tell": 1}, "mean_difference": 0.62, "mean_absolute_difference_as_percent_of_the_mean_size": 26.8, "mean_absolute_difference_in_changes_between_members_as_percent_of_their_mean_size": null}}}]}